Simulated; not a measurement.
{"formula": "C6H8CdClO3P", "space_group": "C2/c", "property": "one free layer's structure and bands, and the energy to peel it off the crystal", "method": {"name": "r²SCAN+rVV10, with HSE06 for the gap that is marked so", "program": "dft", "known_error": "In our tests its exfoliation energies lay within the wide scatter of measurements for three crystals and 35% under the one measurement for a fourth, the gaps of 11 monolayers were on average a fifth narrower than tunnelling spectra give on a substrate (which itself narrows them), and the ionisation energies of three dichalcogenides were within 0.15 eV of the usual values on a substrate, so that with the narrow gaps their affinities came out 0.4 to 0.6 eV too large, while wide-gap BN's ionisation energy was 1.5 eV too small. Those tests were all without HSE06."}, "notes": ["X lies along the layer's a, and Y along its b.", "The layer's values leave out spin–orbit coupling.", "The shortest contact between the crystal's layers is H–O.", "The layer was relaxed with about 14 Å of vacuum between its images, keeping its symmetry, and wasn't tested for distortions or unstable vibrations. Its cell is converged to about 0.3% by its stress, with any steps made between relaxations in fixed cells.", "The space group and the ground state are the bulk crystal's, as are the sizes of the errors in the later notes, though their warnings about the method hold for the layer too.", "The remaining notes are on the crystal's structure and ground state.", "The gap in r²SCAN+rVV10 is typically 20 to 30% too narrow, by our tests."], "caution": "Some of these results are doubtful; see the notes after them.", "values": {"exfoliation_energy_meV_per_Å2": 21.4, "exfoliation_energy_meV_per_atom": 21, "layer_band_gap_eV": 4.58, "layer_gap_is_direct": null, "layer_least_direct_gap_eV": 4.66, "layer_least_direct_gap_at": "X", "layer_band_gap_hse06_eV": 5.33, "layer_ionisation_energy_eV": 6.16, "layer_electron_affinity_eV": 1.58, "layer_magnetic_order": "none", "layer_thickness_between_outermost_nuclei_Å": 14.13, "layer_strain_when_freed_percent": {"least": -1.7, "greatest": 0.2}, "layer_spacing_in_the_crystal_Å": 10.68, "shortest_contact_between_layers_Å": 2.4}, "structure": {"free_layer": {"layer_group_in_its_standard_setting": "p2/b11", "cell": {"a": 5.834, "b": 13.51, "gamma": 90.0}, "columns": ["element", "x", "y", "height_Å"], "atoms": [["Cd", 0.0, 0.0, 0.0], ["Cd", 0.0, 0.5, 0.0], ["Cd", 0.2382, 0.75, 0.0], ["Cd", 0.7618, 0.25, 0.0], ["H", 0.2573, 0.4506, -7.065], ["H", 0.7427, 0.9506, -7.065], ["H", 0.4185, 0.8495, -6.23], ["H", 0.5815, 0.3495, -6.23], ["H", 0.0702, 0.9889, -5.575], ["H", 0.9298, 0.4889, -5.575], ["H", 0.4209, 0.7874, -3.905], ["H", 0.5791, 0.2874, -3.905], ["H", 0.0748, 0.926, -3.256], ["H", 0.9252, 0.426, -3.256], ["H", 0.2381, 0.2039, -1.828], ["H", 0.7619, 0.7039, -1.828], ["H", 0.3888, 0.9421, -1.36], ["H", 0.6112, 0.4421, -1.36], ["H", 0.4249, 0.0554, -1.357], ["H", 0.5751, 0.5554, -1.357], ["H", 0.4249, 0.4446, 1.357], ["H", 0.5751, 0.9446, 1.357], ["H", 0.3888, 0.5579, 1.36], ["H", 0.6112, 0.0579, 1.36], ["H", 0.2381, 0.2961, 1.828], ["H", 0.7619, 0.7961, 1.828], ["H", 0.0748, 0.574, 3.256], ["H", 0.9252, 0.074, 3.256], ["H", 0.4209, 0.7126, 3.905], ["H", 0.5791, 0.2126, 3.905], ["H", 0.0702, 0.5111, 5.575], ["H", 0.9298, 0.0111, 5.575], ["H", 0.4185, 0.6505, 6.23], ["H", 0.5815, 0.1505, 6.23], ["H", 0.2573, 0.0494, 7.065], ["H", 0.7427, 0.5494, 7.065], ["C", 0.255, 0.4226, -6.049], ["C", 0.745, 0.9226, -6.049], ["C", 0.4376, 0.3659, -5.582], ["C", 0.5624, 0.8659, -5.582], ["C", 0.0706, 0.4439, -5.217], ["C", 0.9294, 0.9439, -5.217], ["C", 0.4361, 0.3308, -4.278], ["C", 0.5639, 0.8308, -4.278], ["C", 0.0671, 0.4083, -3.913], ["C", 0.9329, 0.9083, -3.913], ["C", 0.2504, 0.352, -3.442], ["C", 0.7496, 0.852, -3.442], ["C", 0.2504, 0.148, 3.442], ["C", 0.7496, 0.648, 3.442], ["C", 0.0671, 0.0917, 3.913], ["C", 0.9329, 0.5917, 3.913], ["C", 0.4361, 0.1692, 4.278], ["C", 0.5639, 0.6692, 4.278], ["C", 0.0706, 0.0561, 5.217], ["C", 0.9294, 0.5561, 5.217], ["C", 0.4376, 0.1341, 5.582], ["C", 0.5624, 0.6341, 5.582], ["C", 0.255, 0.0774, 6.049], ["C", 0.745, 0.5774, 6.049], ["P", 0.2561, 0.3076, -1.757], ["P", 0.7439, 0.8076, -1.757], ["P", 0.2561, 0.1924, 1.757], ["P", 0.7439, 0.6924, 1.757], ["O", 0.3045, 0.0056, -1.398], ["O", 0.6955, 0.5056, -1.398], ["O", 0.4857, 0.3336, -1.135], ["O", 0.5143, 0.8336, -1.135], ["O", 0.0463, 0.3456, -1.003], ["O", 0.9537, 0.8456, -1.003], ["O", 0.0463, 0.1544, 1.003], ["O", 0.9537, 0.6544, 1.003], ["O", 0.4857, 0.1664, 1.135], ["O", 0.5143, 0.6664, 1.135], ["O", 0.3045, 0.4944, 1.398], ["O", 0.6955, 0.9944, 1.398], ["Cl", 0.2224, 0.6104, -1.752], ["Cl", 0.7776, 0.1104, -1.752], ["Cl", 0.2224, 0.8896, 1.752], ["Cl", 0.7776, 0.3896, 1.752]], "relaxed_in": "r²SCAN+rVV10"}, "bulk_crystal": {"cell": {"a": 24.742, "b": 5.821, "c": 13.741, "beta": 120.34}, "sites": [["Cd", "4a", 0, 0, 0], ["Cd", "4e", 0, 0.2323, 0.25], ["H", "8f", 0.058, 0.4333, 0.998], ["H", "8f", 0.061, 0.3933, 0.1125], ["H", "8f", 0.076, 0.2447, 0.8644], ["H", "8f", 0.1644, 0.0693, 0.2491], ["H", "8f", 0.1606, 0.212, 0.0665], ["H", "8f", 0.1705, 0.3935, 0.3804], ["H", "8f", 0.2146, 0.1193, 0.5413], ["H", "8f", 0.2204, 0.4446, 0.6711], ["C", "8f", 0.1605, 0.2672, 0.8102], ["C", "8f", 0.1911, 0.0804, 0.7956], ["C", "8f", 0.1945, 0.4622, 0.8689], ["C", "8f", 0.2108, 0.2183, 0.1005], ["C", "8f", 0.2413, 0.0311, 0.0867], ["C", "8f", 0.2444, 0.4113, 0.1598], ["P", "8f", 0.0793, 0.2606, 0.7653], ["O", "8f", 0.0481, 0.0447, 0.6959], ["O", "8f", 0.0488, 0.4864, 0.708], ["O", "8f", 0.0621, 0.312, 0.0501], ["Cl", "8f", 0.0825, 0.2163, 0.4635]], "relaxed_in": "r²SCAN+rVV10", "starting_structure": "a measured one from the Crystallography Open Database"}}, "ground_state": {"method": "r²SCAN+rVV10", "program": "dft", "energy_above_hull_meV_per_atom": 132, "magnetic_order": "none"}, "notes_on_the_results": {"notes": ["The layer changes its shape when it's freed, with atoms moving by up to 1.1 Å.", "The layer's gap comes out indirect, with its valence top at X and its conduction bottom at Γ, but by under 0.1 eV, too little for the method to settle.", "In HSE06, by the DFT code, at the same positions and without spin–orbit coupling, the layer's gap is 5.33 eV, direct or nearly so. The crystal's gap in HSE06 is 4.68 eV."]}, "run_times": {"this_property": ["r²SCAN+rVV10 single point, 5 runs (80 atoms): from 20 s (24 k-points) to 28 s (8 k-points, cell with vacuum) on 16 vCPUs (Intel Xeon), summing to 2.1 min.", "r²SCAN+rVV10 relaxation in a fixed cell, 4 runs (80 atoms, 8 k-points, cell with vacuum): from 87 s (10 steps) to 3.0 min (18 steps) on 16 vCPUs (Intel Xeon), summing to 8.3 min.", "r²SCAN+rVV10 single point with band energies, 2 runs (80 atoms, 8 k-points, cell with vacuum): 95 s (bands at 24 k-points) and 1.9 min (bands at 48 k-points) on 16 vCPUs (Intel Xeon).", "HSE06 single point with band energies, 2 runs (80 atoms, bands at 3 k-points): 54 s (12 k-points) and 1.9 min (4 k-points, cell with vacuum) on 32 vCPUs (Intel Xeon).", "Together these used 5.2 vCPU-hours."]}}